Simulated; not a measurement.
{"formula": "Bi4Ta2O11", "space_group": "P-1", "property": "point defect", "of": {"defect": "O vacancy", "site": ["O", "2i", 0.4821, 0.4537, 0.685]}, "method": {"name": "DD-RSH-CAM supercell at one k-point, with the atoms held where r²SCAN left them after a search in PBEsol, and corrected for its size", "program": "VASP 6.6.1, with our DFT code for the band gap and the permittivities, and pydefect 0.10.1 for the correction", "known_error": "Seven anion vacancies' levels were 0.2 eV from measured ones on average."}, "notes": ["The remaining notes are on the crystal's structure and ground state.", "With spin–orbit coupling a gap in r²SCAN is usually too narrow, so it needn't be nearer the real one than the gap without."], "caution": "Some of these results are doubtful; see the notes after them.", "values": {"host_band_gap_eV": 4.67, "stable_charges": [2, 0], "further_charges_may_be_stable": true, "transition_levels": [{"charges": "+2/0", "above_valence_band_eV": 3.27, "below_conduction_band_eV": 1.4}]}, "structure": {"cell": {"a": 6.613, "b": 7.668, "c": 9.942, "alpha": 79.01, "beta": 89.57, "gamma": 89.87}, "sites": [["Bi", "2i", 0.0679, 0.0488, 0.3169], ["Bi", "2i", 0.1096, 0.5459, 0.3317], ["Bi", "2i", 0.2491, 0.8732, 0.023], ["Bi", "2i", 0.2644, 0.3749, 0.0196], ["Ta", "2i", 0.4105, 0.2024, 0.6906], ["Ta", "2i", 0.4155, 0.703, 0.6865], ["O", "2i", 0.0408, 0.0875, 0.1049], ["O", "2i", 0.0947, 0.6131, 0.118], ["O", "2i", 0.1316, 0.2576, 0.651], ["O", "2i", 0.1315, 0.6565, 0.673], ["O", "2i", 0.2832, 0.2691, 0.2623], ["O", "2i", 0.2862, 0.8542, 0.2629], ["O", "2i", 0.3428, 0.9464, 0.713], ["O", "2i", 0.3884, 0.1754, 0.8947], ["O", "2i", 0.4123, 0.6335, 0.9014], ["O", "2i", 0.4821, 0.4537, 0.685], ["O", "2i", 0.4941, 0.7823, 0.4998]], "relaxed_in": "r²SCAN", "starting_structure": "a calculated one from the Materials Project"}, "ground_state": {"method": "r²SCAN", "program": "our DFT code", "energy_above_hull_meV_per_atom": 0, "magnetic_order": "none"}, "notes_on_the_results": {"notes": ["Charges from +2 to 0 were calculated, in a supercell of 68 atoms whose images lie 10.1 Å apart. There, at one mean-value k-point, away from Γ, VASP relaxed nine defect structures with PBEsol, and then, with r²SCAN, the best at each charge that the defect held. A relaxation stops, often at its first step in the second functional, once it is predicted to gain under 4 meV more in the first or 8 meV in the second, and that gain is counted. One that runs out of steps may have up to 50 meV left. The size correction (after Kumagai and Oba) uses a static permittivity of 33 to 89 by axis. Of three sites it is on the one that is lowest at a charge of +2, by 0.36 and 0.70 eV in PBEsol. Its other charges were started only there, and on another site its levels may differ. Of the eleven sites that O has, only three were calculated.", "VASP then ran DD-RSH-CAM on three of the defect's structures and on the perfect cell, with the atoms held. Those are the states that were stable in r²SCAN or might become so, and the hybrid hasn't tested any other charge. The valence-band top is the perfect cell's highest level, moved by r²SCAN's step from its k-point to the true top, and the gap of 4.7 eV is DD-RSH-CAM's by our DFT code. These values leave out spin–orbit coupling, which narrows the ground state's gap by 0.38 eV. DD-RSH-CAM's share of exact exchange falls from 100% at short range to 18% at long range, which is the inverse of the crystal's electronic permittivity, and is half way between at 0.4 Å. Where a band edge is made of d levels whose shell isn't full, DD-RSH-CAM's gap can be far too wide: by 1 to 3 eV in the monoxides from MnO to NiO (Liu et al., 2020, J. Phys.: Condens. Matter 32, 015502). In our tests it is 0.7 eV too wide in TiO₂, whose shell is empty, and in LiCoO₂, whose cobalt has no moment, it is 6.5 eV where HSE06 gives 4.2.", "As the Fermi level rises through the gap, the defect's charge seems to go from +2 to 0. (+2/0) lies 3.27 eV above the valence-band top and 1.40 eV below the conduction-band bottom. It takes more than one electron at once (negative U), and there the charge +1 lies 0.17 eV higher. No negative state was found to be stable in the gap.", "Counting from the valence-band top, the study from r²SCAN's energies, in HSE06's gap of 4.1 eV, has (+2/0) at 2.77 eV. That puts (+2/0) 1.29 eV below HSE06's conduction-band bottom.", "At a charge of +2, one O atom nearby moves 2.4 Å, into the empty site (so that the vacancy is then on that atom's site), and then has 2 Ta at 1.96 to 2.02 Å. At a charge of 0, one O atom nearby moves 2.6 Å, into the empty site (so that the vacancy is then on that atom's site), and then has 2 Ta at 1.96 to 2.00 Å.", "At a charge of +2, DD-RSH-CAM leaves a force of 0.7 eV/Å, net of any in the perfect cell, on an atom, so that state might gain up to some tenths of an eV by relaxing.", "No run was made at a negative charge, since the search stops where PBEsol shows no level of the defect's own for more electrons, so such a state isn't ruled out.", "At a charge of +2 and 0 the vacancy has moved from the site that is named to a neighbouring one, which may be of another kind. Only the nearest neighbours are listed, so longer bonds may be left out.", "The study in r²SCAN has these doubts, which the hybrid hasn't tested. A separate search, for the crystal's neutral vacancies, which our DFT code relaxed from a learned potential's guesses, found this defect lower, with a formation energy at the valence-band top of 1.13 eV at a charge of 0, though perhaps on another site. So a stable charge or a level may be missing or wrong here.", "The remaining notes are on the crystal's structure and ground state.", "The ground state's band edges weren't searched for again with spin–orbit coupling, so its gap with that may be too wide.", "Without spin–orbit coupling, a wide gap in r²SCAN of an oxide of Bi is typically within about 10% of the measured edge of absorption."]}, "run_times": {"this_property": ["Our DFT code, r²SCAN DFPT permittivity and Born charges with their ground state (34 atoms, 18 k-points, further k-points of its own for the field's response): 47 s on 16 vCPUs (AMD EPYC).", "Our DFT code, RPA@r²SCAN dielectric matrix at one q-point with its ground state (34 atoms, 2 k-points, 2,064 empty bands, 150 eV screening cutoff): 2.0 min on 16 vCPUs (AMD EPYC).", "Our DFT code, DD-RSH-CAM single point (34 atoms, 18 k-points): 6.2 min on 16 vCPUs (AMD EPYC).", "Our DFT code, DD-RSH-CAM's screened stand-in single point with band energies (34 atoms, 18 k-points, bands at 2 k-points): 6.0 min on 16 vCPUs (AMD EPYC).", "Our DFT code, r²SCAN single point (34 atoms, 18 k-points): 9 s on 16 vCPUs (AMD EPYC).", "Our DFT code, HSE06 single point with band energies (34 atoms, 18 k-points, bands at 2 k-points): 4.4 min on 16 vCPUs (AMD EPYC).", "Our DFT code, r²SCAN single point with band energies (34 atoms, 48 k-points, bands at 4 k-points): 16 s on 16 vCPUs (AMD EPYC).", "Our DFT code, r²SCAN DFPT Γ-point phonons, permittivity and Born charges with their ground state (34 atoms, 18 k-points, further k-points of its own for the field's response): 2.5 min on 16 vCPUs (AMD EPYC).", "pydefect, finite-size charge corrections, 10 runs: 2 to 3 s each on 4 vCPUs (AMD EPYC), summing to 26 s.", "Its runs, timed or not, include those on the perfect crystal, and the semilocal search for the defect's structures."]}}